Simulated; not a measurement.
{"formula": "BaSrAuN", "space_group": "Cmcm", "property": "lattice thermal conductivity", "of": {"temperature_K": 300}, "method": {"name": "the phonons' Boltzmann equation with three-phonon, four-phonon and isotope scattering, and wave-like tunnelling between branches, on forces from r²SCAN+rVV10", "program": "The DFT code, phono3py 4.13 and FourPhonon 1.3, with our own scripts for the force constants", "known_error": "In our test of r²SCAN near 300 K on 7 crystals with such strongly damped phonons, it was typically a factor of 1.4 from the measured value, and mostly too low."}, "notes": ["The crystal is taken as perfectly ordered, and any mixing of its elements on one kind of site, as in a solid solution, would usually lower the conductivity, and greatly if their masses differ widely.", "The conductivity is a mean over directions, for the perfect lattice as it is at 0 K, whether or not that survives to this temperature.", "The force constants were fitted to the forces in 140 randomly displaced supercells, without the long-range forces of Born charges, for which the crystal's gap in r²SCAN+rVV10 is too narrow.", "The strongest bonds set the cubic forces' share, which says little of a loosely held atom.", "The carriers' medians are weighted by the heat that each mode carries, and that of the free path needn't be the product of the other two. These medians follow whichever modes still carry the heat, so more scattering can raise them.", "The carriers' speed along a direction is only its part that way, and the figures that name no direction are of the mean.", "Branches are counted from the lowest at each wavevector.", "The phonons' mesh has 1,326 wavevectors, and a listed mode's share of the heat is that of all its equivalent wavevectors together. The modes nearest Γ also stand for the longer waves that the mesh misses, so their shares, and those of the lowest frequencies, depend on the mesh.", "Tunnelling between branches is in the conductivity, and is left out of the shares of the heat and of the medians.", "Wavevectors q are in the reciprocal axes of the conventional cell. After ≡ comes the shortest equivalent one.", "The values leave out spin–orbit coupling.", "The remaining notes are on the crystal's structure and ground state.", "The ground state's two gaps alone don't show whether spin–orbit coupling has inverted the bands."], "caution": "Some of these results are doubtful; see the notes after them.", "values": {"conductivity_W_per_m_K": 1.1, "conductivity_by_axis_W_per_m_K": {"a": 1.7, "b": 0.43, "c": 1.0}, "isotopically_pure_conductivity_W_per_m_K": 1.1, "conductivity_in_100_nm_grains_W_per_m_K": 0.93, "conductivity_by_axis_within_one_100_nm_grain_W_per_m_K": {"a": 1.5, "b": 0.32, "c": 0.92}, "frequency_below_which_heat_is_carried_in_100_nm_grains_cm-1": {"50%": 96, "90%": 269}, "percent_of_heat_by_the_lowest_three_branches_in_100_nm_grains": 27, "lattice_thermal_diffusivity_mm2_per_s": 0.67, "isochoric_heat_capacity_MJ_per_m3_K": 1.57, "heat_carriers": {"median_free_path_nm": 3.4, "median_speed_km_per_s": 1.5, "median_lifetime_ps": 2.4, "percent_of_heat_capacity_that_carries_half_the_heat": 6.9}, "heat_carriers_along_the_best_direction": {"median_speed_km_per_s": 1.3, "median_lifetime_ps": 2.3, "percent_of_heat_capacity_that_carries_half_the_heat": 5.4}, "heat_carriers_along_the_worst_direction": {"median_speed_km_per_s": 1.3, "median_lifetime_ps": 18, "percent_of_heat_capacity_that_carries_half_the_heat": 0.08}, "frequency_below_which_heat_is_carried_cm-1": {"50%": 83, "90%": 255}, "percent_of_heat_by_frequency_cm-1": {"0 to 50": 38, "50 to 100": 19, "100 to 150": 26, "150 to 200": 6, "200 to 250": 1, "250 to 300": 5, "300 to 350": 3, "over 350": 3}, "percent_of_heat_by_branch": {"1": 8, "2": 18, "3": 10, "4": 2, "5": 1, "6": 1, "7 to 24": 60}, "modes_that_carry_the_most_heat": [{"branch": 3, "at": "q = (1/17, 0, 0)", "equivalent_wavevectors": 2, "frequency_cm-1": 15, "speed_km_per_s": 2.8, "lifetime_ps": 61, "percent_of_heat": 2.9}, {"branch": 2, "at": "q = (1/17, 1/3, 0)", "equivalent_wavevectors": 4, "frequency_cm-1": 14, "speed_km_per_s": 1.7, "lifetime_ps": 70, "percent_of_heat": 2.2}, {"branch": 3, "at": "q = (0, 1/3, 0)", "equivalent_wavevectors": 2, "frequency_cm-1": 19, "speed_km_per_s": 3.2, "lifetime_ps": 27, "percent_of_heat": 2.0}, {"branch": 2, "at": "q = (0, 0, 1/13)", "equivalent_wavevectors": 2, "frequency_cm-1": 9, "speed_km_per_s": 1.8, "lifetime_ps": 100, "percent_of_heat": 1.9}, {"branch": 3, "at": "q = (1/17, 1/3, 0)", "equivalent_wavevectors": 4, "frequency_cm-1": 23, "speed_km_per_s": 2.9, "lifetime_ps": 18, "percent_of_heat": 1.6}, {"branch": 2, "at": "q = (1/17, 0, 0)", "equivalent_wavevectors": 2, "frequency_cm-1": 9, "speed_km_per_s": 1.8, "lifetime_ps": 76, "percent_of_heat": 1.5}, {"branch": 2, "at": "q = (1/17, 1/3, 1/13)", "equivalent_wavevectors": 8, "frequency_cm-1": 16, "speed_km_per_s": 1.7, "lifetime_ps": 24, "percent_of_heat": 1.3}, {"branch": 2, "at": "q = (0, 1/3, 0)", "equivalent_wavevectors": 2, "frequency_cm-1": 9, "speed_km_per_s": 1.6, "lifetime_ps": 60, "percent_of_heat": 1.1}], "heat_capacity_weighted_anharmonic_linewidth_percent_of_frequency": 5.2, "cubic_forces_at_classical_thermal_displacements_percent_of_harmonic": 19, "four_phonon_percent_of_heat_carrying_phonons_scattering": 14, "tunnelling_percent_of_conductivity": 11}, "structure": {"cell": {"a": 3.85, "b": 19.541, "c": 5.303}, "sites": [["Ba", "4c", 0, 0.1005, 0.25], ["Sr", "4c", 0, 0.2846, 0.25], ["Au", "4c", 0, 0.457, 0.25], ["N", "4c", 0, 0.6966, 0.25]], "relaxed_in": "r²SCAN+rVV10", "starting_structure": "a calculated one, made by putting other elements into a structure from the Materials Project or the Crystallography Open Database and relaxing it with the learned potential PET-OMat"}, "ground_state": {"method": "r²SCAN+rVV10", "program": "dft", "energy_above_hull_meV_per_atom": 0, "magnetic_order": "none"}, "notes_on_the_results": {"notes": ["The conductivity would be 24% higher without four-phonon scattering, and 1% lower in the relaxation-time approximation.", "Our own correction for the longest sound waves, which phono3py's mesh samples poorly, gives 7% of the conductivity.", "The grains' walls are taken to scatter every phonon. The conductivity in grains includes 0.12 W/(m K) of tunnelling, which was calculated again with the walls' scattering added to the modes' widths. The values by axis within one grain include tunnelling.", "Tunnelling isn't calculated again for the mean values without four-phonon scattering and with one isotope of each element, but is held at 0.12 W/(m K).", "By the fitted force constants, the lowest optical mode at Γ is 31 cm⁻¹, moving the atoms mostly along c, with 74% of its kinetic energy on Au and 26% on Ba; and the lowest mode of the waves that double the cell, at the zone-boundary point q = (1, 0, 0) ≡ (0, 1, 0), is 14 cm⁻¹, moving the atoms mostly along c, with 45% of its kinetic energy on Au, 33% on Ba and 19% on Sr. Under 40 cm⁻¹ the fit can be off by tens of cm⁻¹, and can hide a weak instability. A mode can be low because its atoms are heavy, so these shares needn't show which atom is held most loosely.", "At 300 K its phonons are strongly damped. Heat then also shifts their frequencies, which is left out, and can change the value by a third or more.", "A separate calculation of its harmonic spectrum, by frozen waves, found no imaginary mode at its own wavevectors.", "The remaining notes are on the crystal's structure and ground state.", "In r²SCAN+rVV10, a gap as narrow as this crystal's is often half the real one, or less."]}, "run_times": {"this_property": ["Drawing of randomly displaced supercells: 1 s on 4 vCPUs (AMD EPYC).", "r²SCAN+rVV10 single point, 144 runs: from 16 s (24 atoms, 36 k-points) to 42 s (32 atoms, 3×3×3 k-mesh) on 16 vCPUs, summing to 60 min.", "phono3py and FourPhonon, phonon Boltzmann transport with three-phonon scattering and randomly sampled four-phonon processes, after a fit of force constants to given forces (8 atoms, 1,326 three-phonon q-points): 3.6 min on 16 vCPUs (Intel Xeon).", "Together these used 17 vCPU-hours."]}}